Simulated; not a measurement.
{"formula": "YMnRuGe2", "space_group": "I-4m2", "property": "magnetic moments under pressure", "method": {"name": "r²SCAN, from cells of slightly less and more volume with the shape and atoms relaxed, at 0 K", "program": "dft", "known_error": "In our tests of r²SCAN on three strongly magnetic metals, the net moment's fall with pressure was within 12% of the measured one in two of them, but three times too small in YFe₂, and in 29 crystals whose d ln m/d ln V was 1 or more, another meta-GGA found no magnetic order in half, and typically differed by a factor of two in the rest."}, "notes": ["The remaining notes are on the crystal's structure and ground state.", "r²SCAN can give a metal moments that are too large, or that the real one lacks, and can choose the wrong order."], "values": {"log_moment_slope_with_log_volume": 0.86, "hydrostatic_bulk_modulus_GPa": 126}, "structure": {"cell": {"a": 4.024, "c": 10.745}, "sites": [["Y", "2a", 0, 0, 0], ["Mn", "2c", 0, 0.5, 0.25], ["Ru", "2d", 0, 0.5, 0.75], ["Ge", "4e", 0, 0, 0.382]], "relaxed_in": "r²SCAN", "starting_structure": "a calculated one from the Alexandria database"}, "ground_state": {"method": "r²SCAN", "program": "dft", "energy_above_hull_meV_per_atom": 0, "magnetic_order": "ferromagnetic"}, "notes_on_the_results": {"notes": ["With 2% less and more volume (steps of 0.02 in ln V), and the shape and atoms relaxed, in the same magnetic order, the pressure changes by +2.64 and −2.39 GPa, which is a bulk modulus of 126 GPa. Each 1% of volume changes a by 0.33% and c by 0.33%.", "The integral of the spin density's size, which is 0.87 μB per atom, changes by −1.72% when squeezed and by +1.73% when stretched, so d ln m/d ln V is 0.86. The net moment changes by −0.005 and +0.005 μB per formula unit."]}, "run_times": {"this_property": ["r²SCAN relaxation in a fixed cell, 5 runs (5 atoms, 972 k-points, spin-polarised): from 11 s to 25 s (both of those: 2 steps) on 16 vCPUs (AMD EPYC), summing to 79 s."]}}